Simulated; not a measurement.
{"step": "NiCp(NO)* → Ni(NO)* + (Cp)*", "covered_by": "I*, 5 in the cell, or 4.3 a nm²", "abbreviations": {"Cp": "cyclopentadienyl, C5H5"}, "face": "NiSi(111)", "about": "Part of a network of reactions for the thermal atomic layer deposition of NiSi on itself. The slab was cut from the crystal at rev-vdW-DF2's lattice (a = 5.156, b = 3.364, c = 5.600 Å), and is 8.2 Å thick, with its lowest 57% of atoms held and Ni and Si outermost. In rev-vdW-DF2 it had the lowest surface energy, by only 1 to 3%, of 39 endings of 9 low-index faces that aren't polar, each in its smallest cell, at chemical potentials midway between those of the film's equilibria with its two neighbouring solids. In rev-vdW-DF2's tests of this slab with Cl, CO and an adatom, a finer k-mesh than the energies' moved an energy of adsorption by up to 0.01 eV (0.8%), a wider cell (where the site was the same) by 0.009 eV (0.7%), and more held layers by 0.03 eV (2.3%), where the percentages are of those energies' mean size.", "method": "Plane-wave PAW DFT in our DFT code. rev-vdW-DF2 made the structures and vibrations, from starts that learned potentials proposed, and r²SCAN+rVV10, optB88-vdW and RPBE are single points on those structures. optB88-vdW is close kin to rev-vdW-DF2, so their agreement shows little. RPBE has no dispersion, so it binds large fragments too weakly, to the slab and to each other. A star marks what is adsorbed. Energies are electronic, with no zero-point energy unless they say so. PET-MAD ran with D3 dispersion. The slab is Ni42Si48, with its lowest 51 atoms held, in a cell of 1.16 nm² by 27.5 Å, with a dipole correction. Its k-mesh is 2×2 shifted for structures and 3×3 shifted for energies, which are extrapolated from a Gaussian smearing of 0.2 eV. Each energy had a search for lower electronic states. rev-vdW-DF2's also tested for a magnet, and the other methods have spin only where it found one. In a bond or a structure the slab's atoms are marked (s) and the layer's (l), and z is from the slab's highest atom under the layer alone. Atoms count as bonded within 1.22 times the sum of their covalent radii plus 0.1 Å, and hollows of different stacking aren't told apart. Wavenumbers are with the slab held still, so by the reduced mass the stretch of a bond to one of its atoms is too low, by up to about half where that atom is much the lighter. The layer is held still too, so the stretch of a heavy atom's bond to one of its light atoms can be several times too low. The layer's copies are spectators, and whatever the equation names is added to them. Every structure has that same count, which stay whole on the slab but are arranged anew, and its energy is taken against the layer alone, as its own search arranged it, which needn't be the lowest way. What is added can squeeze the spectators into the rest of a small cell, which can cost more than on a wide face at this coverage. Only a metal atom that is added, bare or in a complex, may bond to spectators, and not if one of its ligands is their like. Any other bond to one counts as another species, and so as another step. Whether such a layer would form, or last at a process's temperature, isn't tested here. Each reactant and product is at its lowest found, in a cell of its own with the whole layer. But NiCp(NO)* was sought by landing the free molecule, so a lower form may lie behind a barrier. A path may pass through such a form, and the values still count from the given one.", "the_layer_alone_in_rev-vdW-DF2": {"copies_by_their_bonds": {"I to 1 Ni and 1 Si": 3, "I to 1 Si": 2}}, "search": "The learned potential PET-MAD began 32 scans, tried tops in 80 further arrangements of the spectators, and refined the lowest. DFT tried 1 of its lowest paths, and a lower one may exist. Moves between sites, of the spectators too, are taken to be faster than the step.", "known_errors": ["Against 15 barriers of small molecules on Ru, Rh, Ir and NiAl, derived from measurements (three are those of functionals that match molecular beams, one of them RPBE), the mean absolute error was 0.41 eV (46% of the mean size) in rev-vdW-DF2, 0.50 (55%) in r²SCAN+rVV10, 0.35 (39%) in optB88-vdW and 0.16 (18%) in RPBE. On average rev-vdW-DF2 put the 7 from the gas 0.56 eV (77%) too low, the 5 splittings on the surface 0.29 eV (31%) too low and the 3 recombinations 0.28 eV (22%) too high. In rev-vdW-DF2, 29 differences between them of over 0.2 eV (0.87 on average) were 58% off, and 86% had the right sign. So rev-vdW-DF2 missed our pass mark (0.2 eV and 25%, with differences under 50% off and 85% right in sign). RPBE met it. Trends between faces are barely tested. No measured case had a halogen, a precursor or a large ligand, or was on Mo or a silicide.", "In all 26 whole reactions that were checked against tabulated enthalpies (of metal halides, carbonyls and RuO₄), all four methods put the way from the gaseous precursor to the film too far uphill, by a mean 1.6 to 1.9 eV a molecule (47% to 57% of the mean size). Their spread doesn't show this error, and how it's shared among the steps is unknown.", "That check is of clean faces. Among spectators only two values were checked, water's binding among O on Ru and CO's barrier to burning among O on Rh (with 0.44 of a layer, against the measured 0.5), and the mean absolute error was 0.18 eV (20% of the mean size) in rev-vdW-DF2, 0.33 (37%) in r²SCAN+rVV10, 0.18 (21%) in optB88-vdW and 0.27 (30%) in RPBE. These are too few for a pass.", "A lower arrangement may exist. A fragment that is no step's reactant has seldom had such a start.", "Of 161 random states and tops on covered faces, a search twice as long from another seed found one lower by over 0.1 eV for 29 (18%), by 1.12 eV at most, and only a higher one for 25. It found one for 1 of the 2 that had none.", "In 14 random cases with no spin in the narrower cells, VASP's r²SCAN+rVV10 gave the saddles' heights over their two ends within 0.008 eV of this program's on average (1.0% of their mean size), and 0.04 eV at worst."], "outcome": "The top is a saddle that was converged on DFT's forces, with a negative curvature along its mode. DFT relaxations from its two sides gave the structures before and after it. Those could stop at 0.05 eV/Å, so either may be a shelf and no true minimum. It's the highest point of a path of several stages, not all of which DFT followed. The saddle's mode hardly changes the reacting Ni–C distance, so it's mainly another motion, such as a turn, a slide or an approach to the slab. An earlier saddle, 0.01 eV lower in rev-vdW-DF2, changes how the reactants are bound, and this top is from a further search that began beyond it.", "top_above_the_reactants_eV": {"covered": {"rev-vdW-DF2": 1.64, "r²SCAN+rVV10": 1.64, "optB88-vdW": 1.68, "RPBE": 1.95, "range": "0.31 eV, 18% of their mean size (0.04 eV without RPBE)"}, "clean": {"rev-vdW-DF2": 1.15, "r²SCAN+rVV10": 1.25, "optB88-vdW": 1.18, "RPBE": 1.53}}, "top_above_the_free_molecule_eV": {"covered": {"rev-vdW-DF2": -0.45, "r²SCAN+rVV10": -0.76, "optB88-vdW": -0.55, "RPBE": 1.98, "range": "2.74 eV, 293% of their mean size (0.31 eV without RPBE)", "signs": "differ, but only by RPBE's"}, "clean": {"rev-vdW-DF2": -1.62, "r²SCAN+rVV10": -2.02, "optB88-vdW": -1.68, "RPBE": 0.2}}, "rise_of_the_top_from_the_clean_face_eV": {"rev-vdW-DF2": 1.17, "r²SCAN+rVV10": 1.26, "optB88-vdW": 1.13, "RPBE": 1.78, "range": "0.65 eV, 49% of their mean size (0.13 eV without RPBE)", "signs": "agree"}, "entrance": "PET-MAD pressed the molecule through the layer onto the slab and lifted it off in several ways, and DFT relaxed only the highest point of the lowest one or two, with the height of its centre held and springs that keep its bonds from stretching far, which can raise it. A point whose layer then moved by over 0.8 Å is passed over, so the easiest way in may be lower. It lay 2.8 Å from the slab, and at -0.23 eV against the free molecule in rev-vdW-DF2. So no clear barrier over the gas was seen, but the potential may hide one further in. The layer moved by up to 0.4 Å in that relaxation, so a point further in may lie higher.", "rates": {"about": "By transition-state theory, at kT/h over the highest in free energy of the top and the two sides, with no tunnelling, diffusion or count of equivalent paths. Where two fragments meet, a constant is per site, and is to be multiplied by both coverages. The adsorbate's atoms vibrate harmonically on a rigid slab, with imaginary modes and those under 50 cm⁻¹ raised to that, which understates the entropy of what is loosely bound. They leave out the layer's own vibrations and the entropy of its arrangements. The products apart have no energy here, so no rise to them is counted.", "°C": [200, 300, 400], "forward": {"rev-vdW-DF2_zero_point_change_to_the_top_eV": -0.03, "rev-vdW-DF2_prefactor_over_the_top_at_300_°C_per_s": "2.3e+12", "log10_rate_constant_per_s": {"rev-vdW-DF2": [-4.8, -1.7, 0.4], "r²SCAN+rVV10": [-4.8, -1.8, 0.3], "optB88-vdW": [-5.2, -2.2, 0.0], "RPBE": [-8.1, -4.5, -2.0], "range": [3.3, 2.8, 2.4], "range_without_RPBE": [0.4, 0.5, 0.4]}}, "from_the_gas": {"about": "Of an ideal gas that is trapped at every collision, and then either leaves or takes this step, on 15 sites a nm². It assumes a free way to where the path begins, which may be a ready hole in the layer, so the real chance may be orders of magnitude lower.", "collisions_per_site_and_s_at_10_Pa": [6500.0, 5900.0, 5500.0], "log10_chance_per_collision_if_the_way_in_is_free": {"rev-vdW-DF2": [-1.0, -1.7, -2.2], "r²SCAN+rVV10": [0.0, 0.0, -0.2], "optB88-vdW": [-0.2, -0.9, -1.5], "RPBE": [-26.8, -23.0, -20.4], "range": [26.8, 23.0, 20.2], "range_without_RPBE": [1.0, 1.7, 2.0]}}}, "in_rev-vdW-DF2": {"apart": {"NiCp(NO)*": "Ni to 1 Ni and 2 Si; N to 2 Si; O to 1 Ni and 1 Si"}, "along_the_path": {"before": {"eV_against_the_top_on_the_structures_mesh": -0.04, "parting_Ni1–C6_Å": 2.12, "bonded": "Ni to 2 Ni and 3 Si; C to 1 Ni; N to 1 Ni and 2 Si; O to 1 Si"}, "top": {"eV_against_the_top_on_the_structures_mesh": 0.0, "parting_Ni1–C6_Å": 2.11, "bonded": "Ni to 2 Ni and 3 Si; C to 1 Ni; N to 1 Ni and 2 Si; O to 1 Si"}, "after": {"eV_against_the_top_on_the_structures_mesh": -3.31, "parting_Ni1–C6_Å": 3.16, "bonded": "Ni to 2 Si; C to 1 Si; N to 1 Ni and 2 Si; O to 2 Si; Ni to a spectator's I (×2)"}}, "at_the_top": {"bonds_to_the_slab_Å": {"Ni1–Si(s)": [2.2, 2.33, 2.62], "Ni1–Ni(s)": [2.68, 2.68], "C10–Ni(s)": [2.26], "N12–Si(s)": [1.75, 2.31], "N12–Ni(s)": [2.03], "O13–Si(s)": [1.72]}, "own_bonds_Å": {"C2–C4": 1.38, "Ni1–C6": 2.11, "C4–C6": 1.45, "Ni1–C8": 2.34, "C6–C8": 1.43, "C2–C10": 1.45, "C8–C10": 1.45, "Ni1–N12": 1.88, "N12–O13": 1.45}, "bader_charge_e": -2.04, "bader_charges_e": {"Ni1": 0.09, "C2": -0.06, "C4": -0.02, "C6": -0.13, "C8": -0.12, "C10": -0.15, "N12": -1.01, "O13": -0.94}, "work_function_eV": {"the_layer_alone": 4.87, "with_it": 4.92}, "wavenumbers_cm-1": "22 85 94 117 147 178 198 219 232 287 346 410 568 577 584 615 743 754 762 800 812 831 884 896 970 986 1026 1041 1092 1229 1276 1314 1366 1457 3072 3100 3104 3111 3132", "to_the_nearest_spectators_Å": ["H9–I(l) 3.03", "H11–I(l) 3.26", "H9–I(l) 3.33"], "structure_Å": "Ni1 0.00 0.00 0.59; C2 -1.94 1.94 2.68; H3 -2.35 2.93 2.84; C4 -0.66 1.54 2.99; H5 0.13 2.17 3.40; C6 -0.49 0.15 2.63; H7 0.27 -0.52 3.04; C8 -1.75 -0.31 2.12; H9 -2.08 -1.35 2.13; C10 -2.66 0.82 2.10; H11 -3.74 0.68 2.23; N12 0.52 1.77 0.25; O13 1.35 2.76 0.91; Ni(s) 1.37 1.05 -1.46; Si(s) -0.92 2.10 -0.69; Si(s) -1.15 -1.58 -0.41; Ni(s) -2.54 0.46 -0.13; Si(s) 2.23 -0.57 0.24; Si(s) 2.55 2.74 -0.32; I(l) -0.13 -3.65 2.41; I(l) -6.18 2.82 1.91; I(l) -4.77 -3.27 2.47"}}, "notes": ["Past the top further bonds part, to give NiN* + (Cp)* + O*, so the path doesn't end at the equation's products."], "doubts": ["Some of these results are doubtful; see the notes after them."], "notes_on_the_results": {"doubts": ["On a rigid slab the saddle has no imaginary mode, so its lowest one is left out of the rates."]}, "run_times": ["a search for a fragment's layers with the learned potential PET-MAD (102 atoms): 2,554 s on 16 vCPUs (AMD EPYC).", "anneals by molecular dynamics, and relaxations with a learned potential, and not DFT (95 atoms): 76 s on one shared H100.", "relaxations with a learned potential, and not DFT (95 atoms): 1 s on one shared H100.", "rev-vdW-DF2 relaxation of a slab in our DFT code, 5 runs (95 atoms): 68 to 123 s each on 16 vCPUs (AMD EPYC).", "rev-vdW-DF2 single point on a slab in our DFT code, with a search for lower electronic states, 4 runs (95 to 108 atoms): 62 to 370 s each on 16 vCPUs (AMD EPYC, Intel Xeon).", "a search for a fragment's poses with the learned potential PET-MAD (103 atoms): 1,452 s on 16 vCPUs (AMD EPYC).", "a search for a step's saddles with the learned potential PET-MAD, 3 runs (103 to 108 atoms): 2,259 to 5,890 s each on 16 vCPUs (AMD EPYC, Intel Xeon).", "a search for a fragment's poses among spectators with the learned potential PET-MAD (108 atoms): 1,191 s on 16 vCPUs (Intel Xeon).", "rev-vdW-DF2 search for a saddle and its ends in our DFT code, with the learned potential PET-MAD choosing the steps, 3 runs (108 atoms): 736 to 827 s each on 16 vCPUs (AMD EPYC, Intel Xeon).", "r²SCAN+rVV10 single point on a slab in our DFT code, with a search for lower electronic states, 2 runs (95 to 108 atoms): 143 to 222 s each on 16 vCPUs (AMD EPYC).", "optB88-vdW single point on a slab in our DFT code, with a search for lower electronic states, 2 runs (95 to 108 atoms): 143 to 193 s each on 16 vCPUs (Intel Xeon).", "RPBE single point on a slab in our DFT code, with a search for lower electronic states, 2 runs (95 to 108 atoms): 133 to 214 s each on 16 vCPUs (Intel Xeon).", "rev-vdW-DF2 force constants of an adsorbate by finite differences in our DFT code, 3 runs (108 atoms): 355 to 1,525 s each on 16 vCPUs (AMD EPYC, Intel Xeon)."]}